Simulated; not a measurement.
{"formula": "BaReN3", "space_group": "C2/c", "property": "electric field gradients and quadrupole couplings", "method": {"name": "r²SCAN", "program": "dft", "known_error": "In our tests on 74 crystals, 83 quadrupole couplings of various elements lay typically 10% from the measured ones, and within 25% four times in five, though small ones can be far off."}, "notes": ["The gradients are for atoms at rest. Vzz is the tensor's principal value of largest size. A coupling is the size of eQVzz/h, for the isotope's tabulated quadrupole moment Q (Stone, IAEA, INDC(NDS)-0833, 2021). A site's number counts its element's sites in the structure's order. The gradients are calculated with harder PAW data than usual, which can change the gradients at elements other than Re by about a tenth.", "Spin–orbit coupling is left out, which can move the gradients at and beside Re. In our tests it moved some heavy elements' by next to nothing, and Bi's in Bi₂Se₃ by over half.", "The remaining notes are on the crystal's structure and ground state.", "The gap in r²SCAN is typically 20 to 30% too narrow, by our tests."], "caution": "Some of these results are doubtful; see the notes after them.", "values": {"sites": {"Ba1": {"Vzz_1e21_V_per_m2": -8.7, "asymmetry": 0.96, "isotope": "137Ba", "quadrupole_coupling_size_MHz": 49.7, "highest_NQR_line_MHz": 28.4}, "Ba2": {"Vzz_1e21_V_per_m2": 10.2, "asymmetry": 0.14, "isotope": "137Ba", "quadrupole_coupling_size_MHz": 58.4, "highest_NQR_line_MHz": 29.3}, "Re": {"Vzz_1e21_V_per_m2": 11.2, "asymmetry": 0.57, "Vzz_axis": "at 29° to its shortest bond (to N)", "isotope": "187Re", "quadrupole_coupling_size_MHz": 528, "highest_NQR_line_MHz": 150}, "N1": {"Vzz_1e21_V_per_m2": 3.88, "asymmetry": 0.62, "isotope": "14N", "quadrupole_coupling_size_MHz": 1.92, "highest_NQR_line_MHz": 1.74}, "N2": {"Vzz_1e21_V_per_m2": -3.65, "asymmetry": 0.91, "isotope": "14N", "quadrupole_coupling_size_MHz": 1.8, "highest_NQR_line_MHz": 1.76}, "N3": {"Vzz_1e21_V_per_m2": 1.37, "asymmetry": 0.96, "isotope": "14N", "quadrupole_coupling_size_MHz": 0.678, "highest_NQR_line_MHz": 0.672}}}, "structure": {"cell": {"a": 11.133, "b": 11.326, "c": 6.121, "beta": 102.34}, "sites": [["Ba", "4e", 0, 0.0996, 0.25], ["Ba", "4e", 0, 0.6732, 0.25], ["Re", "8f", 0.2127, 0.4172, 0.261], ["N", "8f", 0.128, 0.1071, 0.6798], ["N", "8f", 0.1381, 0.2849, 0.1819], ["N", "8f", 0.1615, 0.4805, 0.5149]], "relaxed_in": "r²SCAN", "starting_structure": "a calculated one from the Materials Project"}, "ground_state": {"method": "r²SCAN", "program": "dft", "energy_above_hull_meV_per_atom": 20, "magnetic_order": "none"}, "notes_on_the_results": {"notes": ["By Löwdin's projections, Re's d orbitals hold 5.04 electrons, and dxy + dx²−y² − (dxz + dyz)/2 − dz² is −0.03, with z along the axis of Vzz. These counts move charge from anions to cations, so they compare only between sites with like neighbours, and to about 0.03 electron. A positive imbalance makes Vzz more positive, but uneven p orbitals, which aren't counted, often outweigh it.", "Where the asymmetry is near 1, Vzz's sign and axis say little.", "The remaining notes are on the crystal's structure and ground state.", "The crystal lies 20 meV per atom above another structure of this formula, one from our own calculations in space group Pbcm."]}, "run_times": {"this_property": ["r²SCAN single point with electric field gradients (20 atoms, 120 k-points, 800 eV cutoff): 44 s on 16 vCPUs (Intel Xeon).", "r²SCAN single point (20 atoms, 120 k-points): 19 s on 16 vCPUs (Intel Xeon).", "Together these used 17 vCPU-minutes."]}}